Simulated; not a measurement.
{"formula": "BaAuSb2", "space_group": "Cmcm", "property": "optical response and colour of a metal", "method": {"name": "r²SCAN+rVV10", "program": "dft", "known_error": "In our tests on 21 metals, its reflectance near 633 nm missed the measured one by 4 percentage points in the median, but by 19 to 28 in copper, TiN and AuAl₂, and in an earlier test by 38 in VN."}, "notes": ["The spectrum is that of independent particles, without local fields or spin–orbit coupling. The free electrons' damping isn't calculated, but taken as 0.1 eV. The transitions between bands are smeared by 0.1 eV, and their lifetimes, which would smooth peaks and dips, are left out.", "A reflectance is a flat surface's at normal incidence, and the colour is that of its mirror reflection in daylight. They and ε are means over polarisations. The film is free-standing and has that mean ε, and the sunlight is AM1.5G. The sphere is far smaller than the wavelength, and a value for a range is a mean over photon energy. The dip is the lowest clear local minimum from 390 to 750 nm, and its place is only rough.", "r²SCAN+rVV10 puts the filled d bands of Au too high, so any transitions from them begin too low, in a true metal by some tenths of an eV.", "The lowest plasmon is taken as the first energy at which ε₁ rises through zero with an ε₂ under 2, or under 5 if that zero is sharp. The strongest peak of energy loss can lie far higher. Over 8 eV ε₁ often grazes zero, so the plasmon can be many eV wide, and another zero could have counted. Its energy hasn't been tested against measurement."], "structure": {"cell": {"a": 4.93, "b": 18.58, "c": 5.197}, "sites": [["Ba", "4c", 0, 0.1059, 0.25], ["Au", "4c", 0, 0.3168, 0.25], ["Sb", "4c", 0, 0.4646, 0.25], ["Sb", "4c", 0, 0.7477, 0.25]], "relaxed_in": "r²SCAN+rVV10", "starting_structure": "a calculated one from the Alexandria database"}, "values": {"unscreened_plasma_energy_of_free_electrons_eV": 4.76, "least_unscreened_plasma_energy_over_polarisations_eV": 1.58, "polarisation_of_plasmon_and_onset": "along c", "lowest_plasmon_eV": 10.86, "interband_onset_eV": null, "reflectance_percent": {"450 nm": 42, "550 nm": 43, "633 nm": 44, "650 nm": 44}, "permittivity_at_633_nm": {"ε1": 3.0, "ε2": 12}, "dip_in_reflectance": {"wavelength_nm": 440, "reflectance_percent": 42}, "interband_ε2": {"0.5 eV": 22, "0.75 eV": 10, "1 eV": 11, "1.25 eV": 10, "1.5 eV": 8.9, "2 eV": 11, "3 eV": 13, "5 eV": 6.6}, "colour_CIELAB": {"L*": 71, "a*": 1, "b*": 1, "C*": 1}, "sunlight_absorbed_by_an_opaque_piece_percent": 47, "daylight_through_a_10_nm_film_percent": 36, "width_of_hyperbolic_range_eV": 0.82, "absorption_of_a_small_sphere_in_water_um2_per_um3": {"400 to 700 nm": 16, "700 to 1350 nm": 8.0}, "mean_interband_ε2_from_800_to_2500_nm": 11}, "ground_state": {"method": "r²SCAN+rVV10", "program": "dft", "energy_above_hull_meV_per_atom": 54, "magnetic_order": "none"}, "notes_on_the_results": {"notes": ["The free electrons' plasma energy is 4.76 eV (4.6 along a, 1.6 along b and 6.6 along c). The plasmon is given for light polarised along c, where the crystal conducts best. With the transitions between bands, the lowest plasmon lies at 10.86 eV, where that polarisation's ε₁ rises through zero and ε₂, with the free electrons' part, is 0.78.", "Up to 8 eV, the mean ε₂ of the transitions between bands has a local peak of 13 at 3.0 eV. For light polarised along c, the ε₂ of the transitions between bands is already over 1 at 0.3 eV, the lowest energy that is looked at, so no onset is given. A clear window, in which it stays under 1 just above the plasmon, is looked for only where the plasmon lies under 5 eV.", "At 633 nm, by axis, ε is 2.8 + 7.7i along a, 12 + 14i along b and −5.4 + 13i along c. Depending on the polarisation, it reflects 32% along a, 43% along b and 57% along c, a contrast of 24 points by the unrounded values.", "The absorption of a small sphere of it in water has no strong, clear peak between 0.5 and 5 eV, but rises to 75 μm² per μm³ by 5 eV. The sphere's plasmon needs ε₁ near −3.5 and a small ε₂.", "From 0.66 eV to 1.48 eV the crystal is hyperbolic: ε₁ is negative for one polarisation and positive for another, and in both larger in size than ε₂. The loss matters least at 1.04 eV, where ε is −13 + 14i along a, 16 + 9.5i along b and −35 + 14i along c. Its lower end is set by the positive ε₁, and just beyond it ε is 10 + 10i along b. Its upper end is set by the negative ε₁, and just beyond it ε is −11 + 11i along c."]}, "run_times": {"this_property": ["r²SCAN+rVV10 single point with independent-particle optics (8 atoms, 280 k-points, 140-point k-mesh for the optics, 136 bands, k·p interpolation between the k-points): 86 s on 4 vCPUs (AMD EPYC)."]}}